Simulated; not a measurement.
{"formula": "MoTe2", "space_group": "R3m", "property": "point defect", "of": {"defect": "Tm on Mo's site"}, "method": {"name": "HSE06 supercell at one k-point, with the atoms held where r²SCAN+rVV10 left them after a search in PBEsol, and corrected for its size, with the 4f electrons of Tm held in the core, as many as Tm³⁺ has", "program": "VASP 6.6.1, with our DFT code for the band gap and the permittivities, and pydefect 0.10.1 for the correction", "known_error": "This sort of defect wasn't checked systematically, but donors' levels deeper than 0.1 eV were 0.3 eV from measured ones on average, and anion vacancies' 0.5 eV; any level at which the 4f shell of Tm gains or loses an electron is missing, and so is any charge that needs one."}, "notes": ["Charges from +1 to −1 were calculated, in a supercell of 48 atoms whose images lie 10.8 Å apart. There, at one mean-value k-point, away from Γ, VASP relaxed eight defect structures with PBEsol, and then, with r²SCAN+rVV10, the best at each charge that the defect held. A relaxation stops, often at its first step in the second functional, once it is predicted to gain under 4 meV more in the first or 8 meV in the second, and that gain is counted. One that runs out of steps may have up to 50 meV left. The size correction (after Kumagai and Oba) uses a static permittivity of 9 to 20 by axis.", "The 4f electrons of Tm are held in the core, so any band edge, level or trapping that they would bring is left out.", "The remaining notes are on the crystal's structure and ground state.", "Without spin–orbit coupling, a narrow gap in r²SCAN+rVV10 of a compound of Sb, Te, Hg or Tl can be too wide as well as too narrow."], "caution": "Some of these results are doubtful; see the notes after them.", "values": {"host_band_gap_eV": 1.25, "stable_charges": [0, -1], "further_charges_may_be_stable": true, "transition_levels": [{"charges": "0/-1", "above_valence_band_eV": null, "below_conduction_band_eV": null}]}, "structure": {"cell": {"a": 3.546, "c": 21.336}, "sites": [["Mo", "3a", 0, 0, 0], ["Te", "3a", 0, 0, 0.2494], ["Te", "3a", 0, 0, 0.4174]], "relaxed_in": "r²SCAN+rVV10", "starting_structure": "a calculated one from the Alexandria database"}, "ground_state": {"method": "r²SCAN+rVV10", "program": "our DFT code", "energy_above_hull_meV_per_atom": 0, "magnetic_order": "none"}, "notes_on_the_results": {"notes": ["VASP then ran HSE06 on three of the defect's structures and on the perfect cell, with the atoms held. Those are the states that were stable in r²SCAN or might become so, and the hybrid hasn't tested any other charge. The valence-band top is the perfect cell's highest level, moved by r²SCAN's step from its k-point to the true top, and the gap of 1.2 eV is HSE06's by our DFT code. These values leave out spin–orbit coupling, which narrows the ground state's gap by 0.02 eV.", "A carrier that is widely spread in r²SCAN isn't shown to be localised in the hybrid. In so small a cell its exchange with itself and the size correction then make its level too deep, so that isn't settled. In our tests such acceptors came out 0.15 to 0.35 eV deeper than measured.", "As the Fermi level rises through the gap, the defect's charge goes from 0 to −1. (0/−1) isn't settled, and came out 0.35 eV above the valence-band top and 0.90 eV below the conduction-band bottom. No positive state was found to be stable in the gap (though the crossing (+1/0) lies only 0.36 eV inside the valence band).", "Counting from the valence-band top, the study from r²SCAN+rVV10's energies, in the same gap, has (+1/0) at 0.09 eV; (0/−1) at 0.22 eV. Not all of that study's levels are settled.", "At a charge of −1, with two unpaired electrons and 70% of the atoms' spin on six Mo, it has 6 Te at 2.89 Å, where Mo had 6 Te at 2.72 Å. At a charge of 0, with three unpaired electrons and 67% of the atoms' spin on six Mo, it has 6 Te at 2.91 Å, where Mo had 6 Te at 2.72 Å.", "No charge more negative than −1 was calculated, though it may reach one, so a level may be missing. This Tm has three valence electrons fewer than the Mo that it replaces, so the defect could take electrons as far as a charge of −3, and may well have further acceptor levels. Each charge's spin was chosen in PBEsol, at a k-point that splits degenerate levels, so a higher one may be the true one. Only the nearest neighbours are listed, so longer bonds may be left out."]}, "run_times": {"this_property": ["Our DFT code, r²SCAN single point, 2 runs (3 atoms): 6 s (196 k-points) and 7 s (578 k-points) on 4 vCPUs (AMD EPYC).", "Our DFT code, r²SCAN single point with band energies, 3 runs (3 atoms): from 7 s (196 k-points, bands at 95 k-points) to 7 s (256 k-points, bands at 4 k-points) on 4 vCPUs (AMD EPYC), summing to 21 s.", "Our DFT code, HSE06 single point with band energies (3 atoms, 256 k-points, bands at 4 k-points): 49 s on 16 vCPUs (AMD EPYC).", "Our DFT code, r²SCAN DFPT Γ-point phonons, permittivity and Born charges with their ground state (3 atoms, 338 k-points, further k-points of its own for the field's response): 42 s on 4 vCPUs (AMD EPYC).", "pydefect, finite-size charge corrections, 9 runs: 2 to 3 s each on 4 vCPUs, summing to 23 s.", "Its runs, timed or not, include those on the perfect crystal, and the semilocal search for the defect's structures."]}}